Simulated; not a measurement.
{"formula": "La2CoRu3", "space_group": "R-3m", "property": "magnetic ground state among collinear orders", "method": {"name": "r²SCAN", "program": "dft", "known_error": "On metals of V to Ni other than oxides and halides in our tests, it told rightly whether a magnet has a net moment or is an antiferromagnet in 82 of 96, made strong magnets' net moments 14% too large on average, and gave moments to 13 of 22 that have no magnetic order. Its competing phases and elements may have used any of our builds. Put on one zero, their energies agreed within 0.13 meV per atom in nine of ten, but about one magnetic run in fifty ended in another state."}, "notes": ["The moments are spins alone, and a site's is that within a sphere whose radius is about 0.4 of its atom's shortest bond.", "Moments that are too large can reverse the polarisation's sign, as they do in iron.", "r²SCAN puts the magnetic metals Cr, Fe and Co too low in energy beside many of their compounds, so one that has been made can seem unstable, most of all where that element is among its competing phases.", "In our tests r²SCAN made most magnetic metals' net moments too large, a few by over half. A weak moment can be several times too large, and even a large one may not be real."], "caution": "Some of these results are doubtful; see the notes after them.", "values": {"magnetic_order": "ferromagnetic", "kind_of_order_is_decided_in_this_method": true, "net_moment_μB_per_formula_unit": 0.84, "magnetisation_T": 0.089, "site_moments_μB": {"La": -0.04, "Co": 1.69, "Ru": -0.19}, "spin_polarisation_at_fermi_level_percent": -34, "list_of_orders": [{"order": "parallel spins", "energy_meV_per_magnetic_atom": 0}, {"order": "spins opposed in 1/4 of the Co–Co pairs at 5.39 Å", "energy_meV_per_magnetic_atom": 11.8}, {"order": "spins opposed in half of the Co–Co pairs at 5.39 Å", "energy_meV_per_magnetic_atom": 26}, {"order": "spins opposed in 2/3 of the Co–Co pairs at 5.39 Å", "energy_meV_per_magnetic_atom": 71}]}, "structure": {"cell": {"a": 5.393, "c": 13.159}, "sites": [["La", "6c", 0, 0, 0.3769], ["Co", "3a", 0, 0, 0], ["Ru", "9d", 0.5, 0, 0.5]], "relaxed_in": "r²SCAN", "starting_structure": "a calculated one from the Alexandria database"}, "ground_state": {"method": "r²SCAN", "program": "dft", "energy_above_hull_meV_per_atom": 66}, "notes_on_the_results": {"notes": ["By their coarse meshes of k-points, the list's energies can be several meV off.", "The polarisation is averaged over about 0.1 eV, and is negative since it favours the minority spin.", "In a separate calculation of its elastic constants at 0 K, a strain lowered the structure's energy, so it came out mechanically unstable. These values are for it undistorted.", "This is the lowest state found from six collinear starts. The list's distances and energies, per Co, are from rougher runs with fewer k-points, on the structure relaxed from parallel spins. With the two compared states relaxed and with the full k-points, the best other state of short period (spins opposed in half of the pairs at 5.39 Å) lies 21 meV per Co higher. An order that turns over less often, as with two layers up and two down, or unevenly, as with one spin in four, lies closer to parallel spins, at +7.5 meV per Co with the full k-points, but isn't counted as the best other state. The list leaves out further states, from +126 up."]}}